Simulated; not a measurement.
{"formula": "RbUTiO5", "space_group": "C2/c", "property": "altermagnetism and spin splitting", "method": {"name": "r²SCAN+U (U = 1 eV on uranium and 1.4 eV on Ti)", "program": "dft", "known_error": "Its classing of a given order agreed with a second analysis for all 137 antiferromagnets in our tests, and r²SCAN overstated the largest splitting by 40% in the one metal that we set against photoemission (Yang et al., arXiv:2405.12575)."}, "notes": ["These values belong to the calculated collinear order, which may well not be the real one, and another order would have others.", "The remaining notes are on the crystal's structure and ground state.", "The moments on uranium are the spins alone, without the orbital moment, which opposes the spin and is usually as large or larger. The real moments on uranium, and their order, may be quite different, or they may vanish.", "In our tests on UO₂, CeO₂ and CeF₃, the gap in r²SCAN+U was about 1 to 3 eV too narrow (against the measured gaps in Chen and Kaltsoyannis, J. Phys. Chem. C 126, 11426, 2022; Lukens et al., Chemical Science, 2023; and Itoh et al., Journal of Luminescence, 2009).", "With spin–orbit coupling a gap in r²SCAN+U is usually too narrow, so it needn't be nearer the real one than the gap without.", "r²SCAN+U can choose the wrong magnetic order, or give one to a crystal that really has none."], "values": {"is_altermagnet": true, "largest_spin_moment_within_a_sphere_μB": 0.9, "wave_type": "d", "mean_splitting_in_the_top_1_eV_of_filled_states_eV": 0.004, "mean_splitting_in_the_bottom_1_eV_of_empty_states_eV": 0.027, "largest_splitting_in_those_filled_states_eV": 0.012, "is_clearly_below_other_sorts_of_order": false, "best_other_order_less_best_altermagnet_meV_per_magnetic_atom": null}, "structure": {"cell": {"a": 7.541, "b": 9.97, "c": 8.034, "beta": 115.4}, "sites": [["Rb", "4e", 0, 0.3332, 0.25], ["U", "4a", 0, 0, 0], ["Ti", "4e", 0, 0.6904, 0.25], ["O", "4e", 0, 0.06, 0.25], ["O", "8f", 0.0834, 0.2014, 0.6117], ["O", "8f", 0.1979, 0.4213, 0.8946]], "relaxed_in": "r²SCAN+U (U = 1 eV on uranium and 1.4 eV on Ti)", "starting_structure": "a calculated one from the Alexandria database"}, "ground_state": {"method": "r²SCAN+U", "program": "dft", "energy_above_hull_meV_per_atom": 41, "magnetic_order": "antiferromagnetic"}, "notes_on_the_results": {"notes": ["In the calculated order, spins are opposed in all of the U–U pairs at 4.02 Å. The real crystal's pattern can be another.", "It is an altermagnet, of d-wave type. No translation or inversion takes one spin's atoms to the other's, but a twofold rotation does. So the two spins' bands are split, with a sign that changes across two surfaces through Γ. Of the orders that were searched, the best that isn't an altermagnet came out no higher than it. That compares the best order of each sort on the structure and k-points of the search's rougher runs, and so leaves out what each gains by relaxing. An order that alternates from cell to cell is no altermagnet. For each of the 5 distinct ways to double the cell, the one that is most like this order was also run, with no atom moved from this order's own relaxed structure. The lowest of those, which alternates across the (110) planes, lies within 0.5 meV per U of it, which is too close to rank.", "The splittings leave out spin–orbit coupling, and are between each band and the same band of the other spin at its k-point. A mean splitting is over a mesh of 251 k-points that is skewed to keep off the planes where symmetry allows no splitting. The largest splitting found in the top 1 eV of the filled states is 0.012 eV, between −0.01 and 0.00 eV from the valence top, at a point near k = (0.43, 0.43, 0). Bands are paired in order of energy, which understates a splitting where they cross. Here k is in the reciprocal axes of the conventional cell."]}, "run_times": {"this_property": ["r²SCAN+U single point with band energies (16 atoms, 160 k-points, bands at 125 k-points, spin-polarised): 92 s on 16 vCPUs (Intel Xeon).", "r²SCAN+U single point, 6 runs (spin-polarised): from 32 s (16 atoms, 96 k-points) to 1.9 min (32 atoms, 48 k-points) on 16 vCPUs, summing to 7.5 min.", "Together these used 2.4 vCPU-hours."]}}